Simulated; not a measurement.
{"formula": "TiW", "space_group": "Pmmn", "property": "surface energy and work function", "of": {"face": "(0 1 1)", "termination": "TiW, with TiW at 1.34 Å beneath it as cut"}, "method": {"name": "r²SCAN on a slab", "program": "dft", "known_error": "In our r²SCAN tests, work functions were 0.2 eV too low on average and up to 0.7 (37 faces of 16 crystals), and five elements' mean surface energies within 21% of measurement; compounds' are untested."}, "notes": ["The surface stress is rough: in our test on one face of a metal, it went from 0.8 to 1.9 N/m with the mesh and the thickness.", "The slab is bare and stoichiometric. A learned potential (PET-OMat) chose its cut and starting positions, from which r²SCAN relaxed it. A reconstruction may have been missed, and no other thickness was tried.", "The values leave out spin–orbit coupling."], "values": {"surface_energy_J_per_m2": 2.86, "work_function_eV": 3.72, "tensile_surface_stress_averaged_over_directions_N_per_m": 2.8, "outer_atoms_move_out_from_slab_middle_A": {"W": -0.29, "Ti": {"least": -0.1, "greatest": 0.02}}}, "structure": {"origin_choice": 2, "cell": {"a": 4.503, "b": 6.365, "c": 9.03}, "sites": [["Ti", "2a", 0.25, 0.25, 0.1197], ["Ti", "2a", 0.25, 0.25, 0.6436], ["Ti", "4e", 0.25, 0.0017, 0.3816], ["W", "2b", 0.25, 0.75, 0.1205], ["W", "2b", 0.25, 0.75, 0.6386], ["W", "4e", 0.25, 0.5015, 0.8744]], "relaxed_in": "r²SCAN", "starting_structure": "a calculated one from the Open Quantum Materials Database", "slab": {"atoms": 32, "thickness_A": 10.4, "surface_cell": {"a": 4.5, "b": 11.05, "gamma": 90.0}}}, "ground_state": {"method": "r²SCAN", "program": "dft", "energy_above_hull_meV_per_atom": 46, "magnetic_order": "none"}, "notes_on_the_results": {"notes": ["The cut breaks 32.2 Ti–W (2.63 to 3.18 Å), 16.1 Ti–Ti (2.77 to 3.20 Å) and 16.1 W–W (2.76 to 3.20 Å) bonds per nm², for the two new faces together.", "Another cut of this face gives 2.92 J/m²."]}, "run_times": {"this_property": ["The learned potential PET-OMat, first guess at the structure, which DFT may not use (16 atoms): 11 s on 4 vCPUs (AMD EPYC).", "The learned potential PET-OMat, screening and relaxations of candidate slabs, 3 runs (at most 112 atoms): from 38 s (1 face) to 2.3 min (14 faces) on 16 vCPUs (AMD EPYC), summing to 3.6 min.", "r²SCAN relaxation in a fixed cell, 4 runs (32 atoms, cell with vacuum): from 42 s (48 k-points, 5 steps) to 76 s (32 k-points, 6 steps) on 16 vCPUs (AMD EPYC), summing to 4.2 min.", "r²SCAN single point, 7 runs: from 27 s (16 atoms, 864 k-points) to 64 s (32 atoms, 72 k-points, cell with vacuum) on 16 vCPUs (AMD EPYC), summing to 4.7 min.", "Together these used 3.4 vCPU-hours.", "These runs were for 4 cuts of its faces together."]}}